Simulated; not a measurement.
{"formula": "Sc6RuIr5", "space_group": "Cmmm", "property": "Mössbauer parameters", "of": {"nucleus": "99Ru"}, "method": {"name": "r²SCAN", "program": "dft", "known_error": "In our tests its isomer shifts missed 11 measured ones by 0.06 mm/s on average, of a range of 1.9."}, "notes": ["The parameters are for atoms at rest. Velocities are for the γ ray of 89.4 keV. The coupling is eQVzz, for the excited level's tabulated quadrupole moment Q of +231 mb (Stone, IAEA, INDC(NDS)-0833, 2021).", "The isomer shift is against Ru metal, from the density at the nucleus by a straight line that is fitted to the measured shifts of 11 sites. Four of those are complex ions, which we calculated in salts of our own choice. We haven't compared this nucleus's calculated couplings with measured ones.", "Spin–orbit coupling is left out, which can move the gradients at and beside Ir. In our tests it moved some heavy elements' by next to nothing, and Bi's in Bi₂Se₃ by over half."], "caution": "Some of these results are doubtful; see the notes after them.", "structure": {"cell": {"a": 4.536, "b": 13.605, "c": 6.408}, "sites": [["Sc", "4k", 0, 0, 0.2476], ["Sc", "8n", 0, 0.3344, 0.2484], ["Ru", "2b", 0.5, 0, 0], ["Ir", "2c", 0.5, 0, 0.5], ["Ir", "4i", 0, 0.1667, 0], ["Ir", "4j", 0, 0.167, 0.5]], "relaxed_in": "r²SCAN", "starting_structure": "a calculated one from the Alexandria database"}, "values": {"sites": {"Ru": {"isomer_shift_mm_per_s": -0.21, "quadrupole_coupling_mm_per_s": -0.04}}}, "ground_state": {"method": "r²SCAN", "program": "dft", "energy_above_hull_meV_per_atom": 0, "magnetic_order": "none"}, "notes_on_the_results": {"notes": ["At Ru, a coarser mesh of k-points changes the quadrupole coupling by 0.03 mm/s.", "So its gradient, in 10²¹ V/m², isn't given as a value: Vzz = −0.56 along c and η = 0.62.", "By Löwdin's projections, Ru's d orbitals hold 7.59 electrons, and dxy + dx²−y² − (dxz + dyz)/2 − dz² is −0.01, with z along the axis of Vzz. These counts move charge from anions to cations, so they compare only between sites with like neighbours, and to about 0.03 electron. A positive imbalance makes Vzz more positive, but uneven p orbitals, which aren't counted, often outweigh it."]}, "run_times": {"this_property": ["r²SCAN single point with electric field gradients (12 atoms, 960 k-points): 19 s on 16 vCPUs (AMD EPYC).", "r²SCAN single point with electric field gradients (12 atoms, 432 k-points): 35 s on 4 vCPUs (AMD EPYC).", "r²SCAN single point (12 atoms, 432 k-points): 46 s on 4 vCPUs (AMD EPYC).", "Together these used 10 vCPU-minutes."]}}